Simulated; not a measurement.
{"formula": "HfZr2Rh", "space_group": "P4/mmm", "property": "optical response and colour of a metal", "method": {"name": "r²SCAN", "program": "dft", "known_error": "In our tests on 21 metals, its reflectance near 633 nm missed the measured one by 4 percentage points in the median, but by 19 to 28 in copper, TiN and AuAl₂, and in an earlier test by 38 in VN."}, "notes": ["The spectrum is that of independent particles, without local fields or spin–orbit coupling. The free electrons' damping isn't calculated, but taken as 0.1 eV. The transitions between bands are smeared by 0.1 eV, and their lifetimes, which would smooth peaks and dips, are left out.", "A reflectance is a flat surface's at normal incidence, and the colour is that of its mirror reflection in daylight. They and ε are means over polarisations. The film is free-standing and has that mean ε, and the sunlight is AM1.5G. The sphere is far smaller than the wavelength, and a value for a range is a mean over photon energy. The dip is the lowest clear local minimum from 390 to 750 nm, and its place is only rough.", "The lowest plasmon is taken as the first energy at which ε₁ rises through zero with an ε₂ under 2, or under 5 if that zero is sharp. The strongest peak of energy loss can lie far higher. Over 8 eV ε₁ often grazes zero, so the plasmon can be many eV wide, and another zero could have counted. Its energy hasn't been tested against measurement."], "structure": {"cell": {"a": 3.305, "c": 7.331}, "sites": [["Hf", "1a", 0, 0, 0], ["Zr", "2h", 0.5, 0.5, 0.2795], ["Rh", "1b", 0, 0, 0.5]], "relaxed_in": "r²SCAN", "starting_structure": "a calculated one from the Alexandria database"}, "values": {"unscreened_plasma_energy_of_free_electrons_eV": 4.15, "least_unscreened_plasma_energy_over_polarisations_eV": 3.78, "polarisation_of_plasmon_and_onset": "across c", "lowest_plasmon_eV": 12.94, "interband_onset_eV": null, "reflectance_percent": {"450 nm": 51, "550 nm": 62, "633 nm": 61, "650 nm": 60}, "permittivity_at_633_nm": {"ε1": -3.7, "ε2": 28}, "dip_in_reflectance": {"wavelength_nm": 390, "reflectance_percent": 43}, "interband_ε2": {"0.5 eV": 87, "0.75 eV": 61, "1 eV": 39, "1.25 eV": 30, "1.5 eV": 28, "2 eV": 28, "3 eV": 12, "5 eV": 9.2}, "plasmonic_quality_−ε1/ε2_at_633_nm": 0.13, "colour_CIELAB": {"L*": 82, "a*": -3, "b*": 9, "C*": 10}, "sunlight_absorbed_by_an_opaque_piece_percent": 38, "daylight_through_a_10_nm_film_percent": 20, "width_of_hyperbolic_range_eV": 0.0, "absorption_of_a_small_sphere_in_water_um2_per_um3": {"400 to 700 nm": 16, "700 to 1350 nm": 4.8}, "mean_interband_ε2_from_800_to_2500_nm": 46}, "ground_state": {"method": "r²SCAN", "program": "dft", "energy_above_hull_meV_per_atom": 60, "magnetic_order": "none"}, "notes_on_the_results": {"notes": ["The free electrons' plasma energy is 4.15 eV (4.3 across c and 3.8 along c). The plasmon is given for light polarised across c, where the crystal conducts best. That polarisation's ε₁ first rises through zero at 3.00 eV, but with an ε₂ of 11 that is too damped to count as a plasmon. The lowest zero that is sharp, or has little loss, is the plasmon at 12.94 eV.", "Up to 8 eV, the mean ε₂ of the transitions between bands has a local peak of 16 at 4.0 eV. For light polarised across c, the ε₂ of the transitions between bands is already over 1 at 0.3 eV, the lowest energy that is looked at, so no onset is given. A clear window, in which it stays under 1 just above the plasmon, is looked for only where the plasmon lies under 5 eV.", "At 633 nm, by axis, ε is −6.5 + 31i across c and 2.0 + 23i along c. Depending on the polarisation, it reflects 64% across c and 54% along c, a contrast of 10 points.", "The absorption of a small sphere of it in water has no strong, clear peak between 0.5 and 5 eV, but rises to 58 μm² per μm³ by 5 eV. The sphere's plasmon needs ε₁ near −3.5 and a small ε₂.", "From 2.33 eV to 2.99 eV, ε₁ is negative for one polarisation and positive for another, and that is the widest of several such stretches. But to count as hyperbolic it has to be larger in size than ε₂ in both, and no such range is 0.05 eV wide. Within that stretch it comes nearest at 2.52 eV, where ε is −7.7 + 13i across c and 2.9 + 16i along c."]}, "run_times": {"this_property": ["r²SCAN single point with independent-particle optics (4 atoms, 726 k-points, 363-point k-mesh for the optics, 79 bands, k·p interpolation between the k-points): 47 s on 4 vCPUs (Intel Xeon)."]}}